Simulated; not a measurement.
{"formula": "CsSc(CO3)2", "space_group": "C2/c", "property": "Bader charges", "method": {"name": "r²SCAN, with Bader's analysis of the density", "program": "our DFT code", "known_error": "In our tests on over 100 crystals, our DFT code's and VASP's mean charges of an element differed by 0.01 e in the median, and by about 0.3 e at most, in perchlorates, where our DFT code's match a calculation with all the electrons."}, "notes": ["A Bader charge is not an oxidation state: in a salt it's usually smaller, and in an alloy it also counts how the atoms share the space.", "Our own script averages the atoms' charges, and gives any maximum of the density on a bond between two like atoms of a non-metal or metalloid to those atoms.", "The remaining notes are on the crystal's structure and ground state.", "The gap in r²SCAN is typically 20 to 30% too narrow, by our tests."], "caution": "The crystal's structure or ground state is in some doubt; see the notes after the results.", "structure": {"cell": {"a": 8.793, "b": 9.453, "c": 7.529, "beta": 113.4}, "sites": [["Cs", "4e", 0, 0.108, 0.25], ["Sc", "4e", 0, 0.6546, 0.25], ["C", "8f", 0.2054, 0.3877, 0.202], ["O", "8f", 0.0899, 0.3439, 0.0456], ["O", "8f", 0.1582, 0.1816, 0.7222], ["O", "8f", 0.1857, 0.5008, 0.7875]], "relaxed_in": "r²SCAN", "starting_structure": "a calculated one from the Alexandria database"}, "values": {"mean_charges_e": {"Cs": 0.9, "Sc": 2.22, "C": 2.38, "O": -1.31}, "mean_basin_volumes_Å3": {"Cs": 33.8, "Sc": 8.6, "C": 3.1, "O": 15.7}}, "ground_state": {"method": "r²SCAN", "program": "our DFT code", "energy_above_hull_meV_per_atom": 20, "magnetic_order": "none"}, "notes_on_the_results": {"notes": ["The remaining notes are on the crystal's structure and ground state.", "The crystal lies 20 meV per atom above another structure of this formula, one from our own calculations in space group R-3m."]}, "run_times": {"this_property": ["Our DFT code, r²SCAN single point with Bader charges (20 atoms, 144 k-points): 14 s on 16 vCPUs (Intel Xeon)."]}}